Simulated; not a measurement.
{"material": "amorphous SiO₂/largely crystalline HfO₂ with an oxide layer of 50% Ac and 50% Ce, at 3.6×10¹⁴ cations/cm²", "family": "thinner and thicker dipole layers between amorphous silica and largely crystalline hafnia", "design": {"dopant": "Ce", "codopant": "Ac", "share": 50, "cations": 4}, "added_cations_1e14_per_cm2": {"Ac": 1.81, "Ce": 1.81}, "method": "Learned potentials made this structure. NEP89 quenched the two films, and PET-MAD relaxed them, and then, with every mass set to 25 u, melted the middle of the stack at 5000 K, held it at 3200 K for 4.5 ps, cooled it to 1400 K in 9 ps and then to 100 K, and relaxed it. r²SCAN at 500 eV (PAW, Γ point, dipole correction) then relaxed it for up to 12 steps, towards 0.12 eV/Å. Atoms tagged 0 stayed where the potentials put them, and those tagged 2 moved as one body. The undoped stacks' and crystalline oxides' values were calculated beforehand in the DFT code, with the same PAW files. A threshold shift is the vacuum step of a blank, which is the same stack with a layer of HfO₂, less this stack's. The blank's layer has as many cations as this one. What HSE06 adds to the blank is taken from a blank with eight. No cell was tested for whether bonds still join the silica to the hafnia.", "check_against_measurements": "At this dose the method failed its check. With La, Al and Y, mean shifts from the blank were 0.165 V off, where predicting no shift gives 0.166, though the three came out in the measured order. From the stack with no layer, which wasn't the check's zero, they were 0.05 V off. The measured values were interpolated or scaled from other doses, and the other elements and quantities are unchecked at this one. No measured shift was compared for Ac. No measured shift was compared for Ce.", "limits": "There is no silicon channel, gate metal or fixed charge, and the layer was put at the interface by hand. The potentials have no explicit long-range electrostatics. PET-MAD's energies favour large dipoles more than r²SCAN's do, so it probably exaggerates differences between layers. The slab's free faces can set its gap. The melt's height is fixed by an assumed volume for each oxide, which the added thickness mostly repeats.", "note": "This is one small glass. Its step scatters from glass to glass by 0.6 to 1.2 V, depending on the layer, so only the mean of many is a prediction. A state's shares are as the DFT code divides it among the atoms, and another division would give other shares.", "zero_of_the_shifts": "The blank only adds HfO₂ to HfO₂, which should shift nothing, yet its vacuum step lies 0.21 ± 0.05 V from that of the stack with no layer, for an unknown cause. So the zero of these shifts is unsure by about that much, and those from the blank were mostly more negative than the measured ones.", "threshold_shift_of_all_cells_V": {"mean": -0.385, "standard_error": 0.079, "cells": 124, "mean_from_the_stack_with_no_layer": -0.179}, "r2SCAN": {"vacuum_step_hafnia_less_silica_eV": 1.208, "slab_gap_eV": 0.269, "highest_filled_state_shares": {"Si": 0.0, "O": 0.95, "Hf": 0.05, "Ce": 0.0, "Ac": 0.0}, "lowest_empty_state_shares": {"Si": 0.0, "O": 0.03, "Hf": 0.0, "Ce": 0.97, "Ac": 0.0}, "threshold_shift_V": -3.18, "largest_force_left_eV_per_angstrom": 0.096, "dopants": {"Ac": {"effective_coordination_number": 5.28, "oxygen_bond_angstrom": 2.493, "share_of_its_oxygens_on_Si": 0.3, "share_of_its_oxygens_on_Hf": 0.8}, "Ce": {"effective_coordination_number": 3.94, "oxygen_bond_angstrom": 2.101, "share_of_its_oxygens_on_Si": 0.38, "share_of_its_oxygens_on_Hf": 0.5}}, "Si_O_Si_bridges": 43, "oxygens_on_one_Si": 9, "O_O_bonds": 0}, "structure_from_the_learned_potentials": {"cell_angstrom": [10.5, 10.5, 28.0], "elements": "Si O O O O O Si Si Si O O Si O O O O Si O Si O O Si Si O O O Si O O Si O O Si Si O Si O Si O O Si Si Si O O O O O Si O O O O O O O O O Si O O O Si O Si O Si O O O Si O Hf Hf Hf O O O O O O O O O O O O Hf Hf Hf O O Hf Hf Hf O Hf Hf O Hf Hf O O O O O Hf O O O Hf Hf O Hf O O O Hf O Hf O O O O O O O O Hf O O O O O O Hf Hf Hf O Hf O O O O Ce O O Ac Ce Ac O O O O O", "tags": "11100010111010010101100000010100011110001100100101010010101101101001010122221122211221111112112221212121112211112111221221111222221221212221112211111111111", "positions_angstrom": [[0.001, 7.28, 11.447], [9.263, 4.904, 9.621], [3.874, 10.297, 9.2], [1.648, 9.165, 5.514], [3.771, 7.743, 5.136], [7.476, 1.032, 5.777], [3.711, 5.137, 12.184], [8.667, 5.42, 8.19], [6.049, 5.152, 14.245], [2.101, 1.143, 10.993], [4.156, 4.327, 10.76], [5.131, 8.196, 5.923], [10.401, 7.762, 12.945], [7.151, 5.95, 8.07], [3.136, 3.356, 7.079], [8.212, 2.142, 12.515], [9.757, 3.975, 6.167], [8.28, 10.243, 13.607], [4.71, 3.02, 7.051], [4.578, 1.563, 10.834], [1.517, 4.359, 9.242], [0.182, 9.459, 6.13], [2.316, 7.725, 5.832], [6.136, 0.165, 7.799], [9.752, 8.157, 5.792], [8.655, 4.036, 7.356], [6.038, 0.501, 6.239], [3.401, 9.461, 11.582], [9.465, 2.635, 5.362], [0.225, 4.49, 10.285], [4.958, 1.707, 6.113], [1.26, 6.576, 5.413], [10.224, 6.617, 5.977], [3.48, 0.383, 10.718], [5.077, 5.581, 12.971], [5.058, 3.031, 10.262], [5.305, 4.108, 15.248], [5.891, 5.716, 7.081], [1.317, 1.88, 8.38], [0.708, 3.971, 6.884], [5.334, 9.718, 8.805], [2.83, 7.989, 11.085], [0.189, 0.71, 8.539], [9.818, 6.382, 7.549], [0.179, 3.039, 11.026], [0.458, 9.828, 7.706], [9.933, 0.17, 5.414], [6.547, 3.342, 10.856], [9.016, 1.282, 6.13], [6.541, 6.316, 15.231], [6.062, 6.858, 5.907], [10.309, 0.531, 10.071], [9.345, 1.273, 7.751], [4.539, 5.926, 7.972], [1.268, 8.097, 10.728], [2.402, 7.455, 7.442], [9.113, 7.468, 10.622], [9.585, 5.311, 5.239], [0.523, 1.451, 11.21], [3.727, 7.613, 9.777], [4.741, 8.423, 7.494], [3.102, 6.711, 12.027], [9.08, 1.108, 13.44], [5.104, 2.772, 8.595], [6.903, 3.069, 12.467], [5.697, 9.625, 5.416], [1.774, 3.389, 7.95], [0.46, 5.673, 11.351], [5.662, 4.224, 6.481], [6.174, 8.899, 9.824], [3.788, 7.325, 8.249], [0.029, 0.949, 12.636], [4.435, 4.534, 22.424], [7.936, 9.787, 22.443], [6.185, 1.87, 21.328], [7.935, 0.755, 21.05], [10.194, 9.676, 15.342], [5.893, 4.382, 18.229], [6.187, 8.492, 22.812], [4.436, 3.281, 20.84], [7.939, 8.536, 20.857], [8.04, 2.077, 17.187], [0.454, 10.435, 17.877], [6.183, 5.682, 22.857], [6.182, 0.436, 22.864], [4.358, 6.963, 17.188], [2.166, 5.743, 15.468], [6.386, 6.233, 17.377], [4.444, 8.385, 18.742], [6.42, 0.724, 17.154], [6.026, 7.133, 19.19], [4.435, 0.754, 21.042], [2.493, 6.079, 17.372], [1.001, 3.298, 18.67], [4.435, 9.789, 22.439], [0.935, 0.755, 21.043], [0.935, 4.536, 22.43], [4.439, 3.095, 18.721], [4.438, 8.534, 20.856], [7.818, 3.336, 18.686], [7.934, 4.534, 22.428], [0.907, 2.237, 16.94], [2.685, 0.438, 22.86], [9.76, 6.911, 15.422], [2.616, 7.274, 19.223], [7.862, 7.55, 17.084], [2.687, 7.124, 21.337], [9.682, 3.242, 22.803], [6.224, 1.976, 19.149], [5.542, 2.476, 13.073], [4.679, 2.263, 14.856], [1.059, 8.772, 18.806], [9.688, 8.495, 22.813], [9.61, 6.546, 17.414], [2.941, 4.37, 18.296], [8.013, 10.119, 16.588], [7.936, 6.01, 21.044], [9.684, 1.873, 21.332], [2.869, 9.774, 18.523], [9.687, 7.126, 21.338], [2.687, 5.683, 22.858], [5.585, 9.724, 18.006], [9.684, 2.558, 19.196], [9.927, 7.48, 19.168], [2.606, 2.017, 19.177], [2.686, 3.243, 22.795], [0.931, 3.282, 20.846], [9.686, 0.438, 22.864], [2.685, 1.872, 21.326], [7.935, 3.283, 20.843], [1.094, 7.616, 17.155], [9.685, 5.683, 22.858], [0.937, 6.007, 21.044], [0.541, 5.025, 17.746], [0.936, 8.533, 20.856], [9.661, 0.742, 16.513], [0.935, 9.789, 22.439], [6.186, 7.125, 21.336], [6.184, 3.24, 22.797], [2.478, 0.747, 17.095], [4.378, 1.833, 17.13], [8.237, 5.086, 17.791], [4.437, 6.008, 21.039], [2.685, 8.495, 22.81], [7.079, 7.231, 11.154], [2.614, 9.957, 15.73], [7.25, 4.449, 13.308], [1.141, 3.732, 14.636], [8.338, 8.49, 14.938], [1.461, 8.159, 14.728], [2.686, 4.225, 12.951], [5.86, 0.785, 15.299], [2.736, 2.134, 15.009], [7.136, 7.772, 12.919], [9.593, 1.885, 14.786]]}, "structure_after_r2SCAN": {"cell_angstrom": [10.5, 10.5, 28.0], "elements": "Si O O O O O Si Si Si O O Si O O O O Si O Si O O Si Si O O O Si O O Si O O Si Si O Si O Si O O Si Si Si O O O O O Si O O O O O O O O O Si O O O Si O Si O Si O O O Si O Hf Hf Hf O O O O O O O O O O O O Hf Hf Hf O O Hf Hf Hf O Hf Hf O Hf Hf O O O O O Hf O O O Hf Hf O Hf O O O Hf O Hf O O O O O O O O Hf O O O O O O Hf Hf Hf O Hf O O O O Ce O O Ac Ce Ac O O O O O", "tags": "11100010111010010101100000010100011110001100100101010010101101101001010122221122211221111112112221212121112211112111221221111222221221212221112211111111111", "positions_angstrom": [[0.075, 7.281, 11.549], [9.294, 4.927, 9.609], [3.928, 10.287, 9.194], [1.648, 9.165, 5.514], [3.771, 7.743, 5.136], [7.476, 1.032, 5.777], [3.886, 5.124, 12.258], [8.667, 5.42, 8.19], [6.298, 5.054, 14.267], [2.182, 1.174, 10.877], [4.401, 4.35, 10.819], [5.131, 8.196, 5.923], [10.521, 7.734, 13.05], [7.151, 5.95, 8.07], [3.136, 3.356, 7.079], [8.444, 2.085, 12.581], [9.757, 3.975, 6.167], [8.646, 10.17, 13.663], [4.71, 3.02, 7.051], [4.672, 1.536, 10.835], [1.546, 4.393, 9.215], [0.182, 9.459, 6.13], [2.316, 7.725, 5.832], [6.136, 0.165, 7.799], [9.752, 8.157, 5.792], [8.655, 4.036, 7.356], [6.038, 0.501, 6.239], [3.483, 9.471, 11.579], [9.465, 2.635, 5.362], [0.263, 4.513, 10.278], [4.958, 1.707, 6.113], [1.26, 6.576, 5.413], [10.224, 6.617, 5.977], [3.551, 0.386, 10.707], [5.228, 5.589, 13.086], [5.192, 2.996, 10.282], [5.622, 3.954, 15.236], [5.891, 5.716, 7.081], [1.317, 1.88, 8.38], [0.708, 3.971, 6.884], [5.38, 9.696, 8.82], [2.908, 7.984, 11.118], [0.189, 0.71, 8.539], [9.818, 6.382, 7.549], [0.214, 3.038, 10.94], [0.458, 9.828, 7.706], [9.933, 0.17, 5.414], [6.727, 3.172, 10.814], [9.016, 1.282, 6.13], [6.925, 6.151, 15.247], [6.062, 6.858, 5.907], [10.351, 0.53, 10.077], [9.345, 1.273, 7.751], [4.539, 5.926, 7.972], [1.339, 8.082, 10.803], [2.402, 7.455, 7.442], [9.15, 7.48, 10.763], [9.585, 5.311, 5.239], [0.616, 1.477, 11.175], [3.734, 7.633, 9.764], [4.741, 8.423, 7.494], [3.297, 6.724, 12.043], [9.361, 1.076, 13.509], [5.104, 2.772, 8.595], [7.103, 2.956, 12.44], [5.697, 9.625, 5.416], [1.774, 3.389, 7.95], [0.508, 5.684, 11.342], [5.662, 4.224, 6.481], [6.232, 8.834, 9.794], [3.788, 7.325, 8.249], [0.273, 0.986, 12.632], [4.932, 4.42, 22.475], [8.433, 9.673, 22.493], [6.682, 1.756, 21.378], [8.432, 0.641, 21.101], [10.636, 9.583, 15.385], [6.375, 4.241, 18.228], [6.684, 8.378, 22.862], [4.934, 3.167, 20.89], [8.436, 8.422, 20.908], [8.525, 1.97, 17.248], [0.941, 10.297, 17.911], [6.68, 5.567, 22.908], [6.679, 0.322, 22.914], [4.868, 6.862, 17.255], [2.738, 5.686, 15.52], [6.872, 6.108, 17.441], [4.946, 8.277, 18.803], [6.9, 0.619, 17.215], [6.535, 7.006, 19.231], [4.932, 0.64, 21.093], [3.011, 5.978, 17.432], [1.489, 3.176, 18.728], [4.932, 9.674, 22.49], [1.432, 0.641, 21.094], [1.432, 4.422, 22.48], [4.919, 2.97, 18.77], [4.935, 8.42, 20.906], [8.302, 3.219, 18.751], [8.431, 4.42, 22.478], [1.339, 2.106, 17.002], [3.182, 0.324, 22.911], [10.284, 6.75, 15.472], [3.112, 7.154, 19.271], [8.359, 7.407, 17.07], [3.184, 7.01, 21.387], [10.179, 3.128, 22.854], [6.707, 1.866, 19.195], [5.777, 2.326, 13.066], [5.067, 2.074, 14.929], [1.561, 8.649, 18.861], [10.185, 8.38, 22.864], [10.114, 6.417, 17.466], [3.424, 4.254, 18.352], [8.483, 9.996, 16.659], [8.433, 5.896, 21.095], [10.182, 1.759, 21.382], [3.365, 9.652, 18.571], [10.184, 7.011, 21.388], [3.184, 5.569, 22.908], [6.095, 9.62, 18.093], [10.176, 2.442, 19.244], [10.432, 7.347, 19.209], [3.085, 1.901, 19.213], [3.184, 3.128, 22.846], [1.428, 3.168, 20.896], [10.184, 0.323, 22.915], [3.182, 1.757, 21.376], [8.432, 3.168, 20.893], [1.592, 7.496, 17.205], [10.182, 5.568, 22.908], [1.434, 5.893, 21.094], [1.042, 4.857, 17.67], [1.433, 8.419, 20.906], [10.116, 0.628, 16.582], [1.432, 9.675, 22.489], [6.683, 7.011, 21.386], [6.681, 3.126, 22.847], [2.934, 0.604, 17.137], [4.846, 1.702, 17.176], [8.734, 4.978, 17.883], [4.934, 5.893, 21.09], [3.182, 8.381, 22.86], [7.132, 7.277, 11.33], [3.115, 9.787, 15.802], [7.405, 4.408, 13.179], [1.495, 3.658, 14.908], [8.824, 8.373, 15.0], [1.916, 8.009, 14.776], [2.798, 4.224, 12.931], [6.349, 0.673, 15.351], [3.134, 1.964, 15.116], [7.218, 7.877, 13.03], [9.929, 1.804, 14.853]]}, "run_times": ["melt and quench of 2 cells with the learned potential PET-MAD, 64 runs (155 atoms): 1,849 to 4,348 s each on 4 vCPUs (AMD EPYC, Intel Xeon).", "r²SCAN relaxation, 128 runs (155 atoms): 403 to 8,822 s each on 16 vCPUs (AMD EPYC, Intel Xeon).", "HSE06 single point, 4 runs (155 atoms): 722 to 1,228 s each on 16 vCPUs (AMD EPYC, Intel Xeon)."]}